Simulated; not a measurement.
{"formula": "C9H8MnO6", "space_group": "P2_1", "property": "magnetic ground state among collinear orders", "method": {"name": "r²SCAN+rVV10", "program": "dft", "known_error": "On insulators without a U in our tests, it told rightly whether a magnet has a net moment or is an antiferromagnet in 124 of 135, missed measured ordered moments by 0.4 μB on average, and gave an order to 9 of 22 that really have none. Its competing phases and elements may have used one too. Put on one zero, their energies agreed within 0.13 meV per atom in nine of ten, but about one magnetic run in fifty ended in another state."}, "notes": ["The moments are spins alone, and a site's is that within a sphere whose radius is about 0.4 of its atom's shortest bond.", "Without a U, the gap in r²SCAN+rVV10 of a compound with moments on an open d shell can be several times too narrow."], "caution": "Some of these results are doubtful; see the notes after them.", "values": {"magnetic_order": "antiferromagnetic", "kind_of_order_is_decided_in_this_method": true, "net_moment_μB_per_formula_unit": 0.0, "site_moments_μB": {"Mn": [4.09, -4.09]}, "list_of_orders": [{"order": "the ground state's order (spins opposed in all of the Mn–Mn pairs at 5.07 Å, none at 5.24 Å and none at 9.58 Å)", "energy_meV_per_magnetic_atom": -9.4}, {"order": "spins opposed in all of the Mn–Mn pairs at 5.07 Å, none at 5.24 Å and all at 9.58 Å", "energy_meV_per_magnetic_atom": -9.3}, {"order": "spins opposed in all of the Mn–Mn pairs at 5.07 Å, half at 5.24 Å and none at 9.58 Å", "energy_meV_per_magnetic_atom": -8.9}, {"order": "spins opposed in all of the Mn–Mn pairs at 5.07 Å, half at 5.24 Å and all at 9.58 Å", "energy_meV_per_magnetic_atom": -8.9}, {"order": "parallel spins", "energy_meV_per_magnetic_atom": 0}]}, "structure": {"cell": {"a": 5.068, "b": 9.323, "c": 9.577, "beta": 87.67}, "sites": [["Mn", "2a", 0.2191, 0.0066, 0.4474], ["H", "2a", 0.0286, 0.7923, 0.6107], ["H", "2a", 0.1215, 0.6836, 0.033], ["H", "2a", 0.2197, 0.3625, 0.4519], ["H", "2a", 0.1715, 0.6187, 0.2742], ["H", "2a", 0.1629, 0.2213, 0.1626], ["H", "2a", 0.4061, 0.7127, 0.1648], ["H", "2a", 0.4367, 0.0571, 0.0643], ["H", "2a", 0.4879, 0.9081, 0.8493], ["C", "2a", 0.0219, 0.2692, 0.9603], ["C", "2a", 0.0423, 0.3576, 0.8428], ["C", "2a", 0.1856, 0.2894, 0.0713], ["C", "2a", 0.239, 0.4644, 0.8343], ["C", "2a", 0.2863, 0.5657, 0.7151], ["C", "2a", 0.289, 0.7169, 0.2632], ["C", "2a", 0.3819, 0.3935, 0.0647], ["C", "2a", 0.4089, 0.4771, 0.9455], ["C", "2a", 0.4852, 0.7247, 0.3778], ["O", "2a", 0.046, 0.385, 0.4151], ["O", "2a", 0.095, 0.6051, 0.6415], ["O", "2a", 0.1204, 0.8403, 0.2668], ["O", "2a", 0.3633, 0.1188, 0.6165], ["O", "2a", 0.5167, 0.6127, 0.6943], ["O", "2a", 0.5077, 0.3344, 0.5453]], "relaxed_in": "r²SCAN+rVV10", "starting_structure": "a measured one from the Crystallography Open Database"}, "ground_state": {"method": "r²SCAN+rVV10", "program": "dft", "energy_above_hull_meV_per_atom": 181}, "notes_on_the_results": {"notes": ["By their coarse meshes of k-points, the list's energies can be several meV off.", "Its volume ends 8% smaller than in the measured structure from which it began. The calculation leaves out thermal and zero-point expansion.", "Spins are opposed in all of the Mn–Mn pairs at 5.07 Å and in none at 5.24 Å. The spins form (100) layers 2.2 to 2.8 Å apart, two up and two down.", "This is the lowest state found from 12 collinear starts. The list's distances and energies, per Mn, are from rougher runs with fewer k-points, on the structure relaxed from parallel spins. With the two compared states relaxed and with the full k-points, this state lies 9.5 meV per Mn below parallel spins. The list leaves out further states, from −8.4 up."]}}